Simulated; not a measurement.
{"formula": "SrMg2Sn", "space_group": "P4/nmm", "property": "plasma frequency and Fermi velocity", "method": {"name": "r²SCAN", "program": "The DFT code and BoltzTraP2 26.3.1", "known_error": "In our tests on 28 metals, its plasma frequencies missed the measured ones by 13% in the median and were mostly too high, most of all in the magnets Fe and FeSn, at 1.7 and 2.6 times the measured."}, "notes": ["BoltzTraP2 interpolated the bands from 228 irreducible k-points. The sums over the Fermi surface are at 300 K, without spin–orbit coupling. The plasma frequency is Drude's, unscreened. All electrons are taken to have one mean free path λ, which isn't calculated. Correlations that make electrons heavier are left out."], "structure": {"origin_choice": 2, "cell": {"a": 4.642, "c": 11.067}, "sites": [["Sr", "2c", 0.25, 0.25, 0.2549], ["Mg", "2a", 0.75, 0.25, 0], ["Mg", "2c", 0.25, 0.25, 0.5657], ["Sn", "2c", 0.25, 0.25, 0.8368]], "relaxed_in": "r²SCAN", "starting_structure": "a calculated one from the Alexandria database"}, "values": {"plasma_frequency_eV": 3.18, "rms_fermi_velocity_1e5_m_per_s": 7.26, "resistivity_times_mean_free_path_1e-16_ohm_m2": 38.0, "lowest_plasma_frequency_eV": 0.86, "highest_plasma_frequency_eV": 3.85, "resistivity_times_mean_free_path_along_best_axis_1e-16_ohm_m2": 26.0, "resistivity_times_mean_free_path_along_worst_axis_1e-16_ohm_m2": 508}, "ground_state": {"method": "r²SCAN", "program": "dft", "energy_above_hull_meV_per_atom": 117, "magnetic_order": "none"}, "notes_on_the_results": {"notes": ["The plasma frequency is 3.85 eV in the ab plane and 0.86 along c, with a root mean square of 3.18. On their own k-mesh, these sums have 0.22 states per eV and atom at the Fermi level.", "The resistivity times λ is 26.0 × 10⁻¹⁶ Ω m² in the ab plane and 508 along c, with a harmonic mean of 38.0."]}, "run_times": {"this_property": ["r²SCAN single point with band energies, 2 runs (8 atoms, 196 k-points): 17 s (bands at 93 k-points) and 20 s (bands at 40 k-points) on 4 vCPUs (Intel Xeon).", "r²SCAN single point with band energies, 3 runs (8 atoms, 196 k-points): from 5 s (bands at 228 k-points) to 19 s (bands at 320 k-points) on 16 vCPUs, summing to 34 s.", "BoltzTraP2, band interpolation and Boltzmann transport, 3 runs (8 atoms, 5 bands): from 5 s (40 irreducible k-points) to 6 s (93 irreducible k-points) on 4 vCPUs (AMD EPYC), summing to 16 s.", "Together these used 13 vCPU-minutes."]}}